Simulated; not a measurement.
{"formula": "La5InSi2", "space_group": "I4/mcm", "property": "a calculation that gave no result", "of": {"calculation": "magnetocrystalline anisotropy", "settings": {"functional": "r2SCAN", "self-consistent": false}}, "method": {"name": "magnetocrystalline anisotropy, for the crystal as relaxed in r²SCAN", "program": "dft"}, "caution": "The crystal's structure or ground state is in some doubt; see the notes after the results.", "structure": {"cell": {"a": 8.13, "c": 14.809}, "sites": [["La", "4c", 0, 0, 0], ["La", "16l", 0.1775, 0.6775, 0.1396], ["In", "4a", 0, 0, 0.25], ["Si", "8h", 0.3875, 0.8875, 0]], "relaxed_in": "r²SCAN", "starting_structure": "a calculated one from the Alexandria database"}, "ground_state": {"method": "r²SCAN", "program": "dft", "energy_above_hull_meV_per_atom": 0, "magnetic_order": "ferromagnetic", "kind_of_order_is_decided_in_this_method": false}, "notes_on_the_results": {"notes": ["The anisotropy is not settled, since the spins' response to spin–orbit coupling could not be solved.", "The remaining notes are on the crystal's structure and ground state.", "DFT often gives a metal weak moments that the real one lacks, so this one's may not be real."]}, "run_times": {"this_calculation": ["r²SCAN single point with force-theorem magnetic anisotropy, stopped by an error, 2 runs (16 atoms, 75 k-points, spin-polarised): 84 s to 2.5 min each on 16 vCPUs (AMD EPYC)."]}}